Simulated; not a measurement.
{"kind": "the pinning of a ferroelectric domain wall by a point defect", "material": "ZrO₂", "phase": "the polar orthorhombic phase (Pca2₁), with its long axis a, its polar and spacer layers of oxygen stacked along b, and its polar axis c. Its non-polar parent is taken as the cubic fluorite", "condition": "on its own relaxed lattice", "wall": "180° wall on (010), with the tetragonal pattern reversed and the polar layers in register, which is locally Pbca", "domains": "B is A under the operation (a,b,−c) about a cation's site of the cubic fluorite. The tetragonal pattern is the oxygen columns' alternating shift along a.", "route": "As the wall moves, the threefold oxygens pass through the cations' plane, into the next tetrahedron along c. A layer that is half switched shears towards the monoclinic phase, and isn't counted as a form of this wall.", "defect": "Y in place of Zr paired with a vacancy of O, with a charge of +1", "site": "at (0, 0, 0) and (0.25, −0.25, 0.25) of the non-polar parent's cell. The oxygen's site has 3 cation neighbours in A and 3 in B", "method": "Plane-wave PAW DFT at 0 K, with no applied field and no zero-point energy, in our DFT code, whose builds are named with the runs below. The main method is r²SCAN+rVV10, on whose forces the structures were relaxed. The periodic cell has 168 sites and two walls, and is 35 Å long. Its vectors are held at the clean cell's, midway through a step. The defect repeats every 7.3 Å along the wall, one to 54 Å², and every energy is for that area. A uniform background balances its charge, with no correction. Its images make a charged sheet, whose field can attract a wall that is more polarisable than a domain. One wall was put at 4 places, 5.1 Å apart. At each, the defect began on its own site, wherever the switching had carried that, and its diffusion wasn't searched. Deep in a domain the defect lies 12.0 Å or more from either wall. Each time DFT relaxed it, the learned potential PET-MAD then relaxed 11 shaken copies, and DFT tried the lowest other forms that it found, and those from the wall's other places, if any. PET-MAD also relaxed up to 22 starts each time with one nearby oxygen moved by about 1 Å. DFT tried up to three low forms from those, and any like forms from the other places, short of a hop, which lowered none of the structures. Switching carries one part of the defect along, and a wall that leaves it behind wasn't calculated. A wall's stated distance leaves out any slide or lean of under a fifth of a step. At its lowest place, the host's moves and any empty site count from a clean cell whose wall lies only about there, which can shift them by 0.1 Å or more. A climbing elastic band joins each place to the next. It began on the clean wall's path, and on another too where PET-MAD found a lower one from other orders of the moving rows. The values in r²SCAN, PBEsol, LDA and HSE06 are single points on the main method's structures, stretched to each one's own lattice, which tend to agree better than separate relaxations would. Our DFT code's energies are on a shifted 2×2×1 k-mesh, at a cutoff of 540 eV (510 in HSE06). Its search for lower electronic states was on for each of those points, which were closed shells, without spin.", "numerical_checks": "For 55 cases in AlN, GaN and ZnO, a cell of 1.5 or 2 times the area, with longer columns, changed 54 bindings by 0.012 eV on average (7% of their mean size, and 0.15 eV at most, though some under 0.04 eV rose by half or more), and one by 0.22 eV, or 46% (GaN's N vacancy with a charge of +3, which took another form in the wider cell). But the barrier through the defect, less the clean wall's, fell in 46 of the 47 that have one, on average by about 100% of its mean size, and in nine enough to change its sign. For three defects in PbTiO₃, at 2.25 times the area, those two changes were 27% and 87%. For six at HfO₂'s Pbca wall, at twice the area, they were 7% and 104%, and for a charged vacancy the second changed sign. At another of HfO₂'s (010) walls three bindings fell by 8 to 38%, most for a charged vacancy that had held the wall partway through a step. So barriers, and such bindings, hold only for the cell that is named. Other walls of fluorites, and the niobates, hadn't been compared so. In 16 cases VASP's bindings on the same structures differed by 4% on average. Three times as many shaken copies changed none of 15 defects in AlN, HfO₂ and PbTiO₃ by over 1 meV, but shakes can miss a lower form altogether. Only fluorites can have had such starts, and the method says if they did. ", "series": ["The 180° wall on (010), with the tetragonal pattern reversed and the polar layers in register, which is locally Pbca, moving so that the threefold oxygens pass through the cations' plane, into the next tetrahedron along c, in ZrO₂, on its own relaxed lattice, with a defect at (0, 0, 0) and (0.25, −0.25, 0.25) of the non-polar parent's cell, in a supercell of 168 sites, changing the defect", "The 180° wall on (010), with the tetragonal pattern reversed and the polar layers in register, which is locally Pbca, moving so that the threefold oxygens pass through the cations' plane, into the next tetrahedron along c, with Y in place of a cation paired with a vacancy of O, with a charge of +1, at (0, 0, 0) and (0.25, −0.25, 0.25) of the non-polar parent's cell, in a supercell of 168 sites, changing the crystal"], "lab_check": "No measured wall energy, barrier or binding energy was found for HfO₂ or ZrO₂, so these values are unchecked. Of the first twelve 180° walls calculated in Hf₀.₅Zr₀.₅O₂, the main method's lowest is the one that is locally Pbca, which is the one that has been imaged (PMC8814215). That is a weak test, since earlier calculations agree. A preprint's line scans find more La at two of HfO₂'s walls than in the domains (arXiv:2603.15041), and our mark, set beforehand, was that La paired with a vacancy binds by over 0.05 eV at more than half of the walls. It does so at four of the six that were calculated, one of them by only 0.07 eV, and the other two give no binding, since the vacancy hops. That too is weak, as it tests only a sign, and our rule for telling a hop was settled after those runs.", "doubts": ["Some of these results are doubtful; see the notes after them."], "frame": "The wall lies in the xy plane, with the domain A above it and B below, and a step moves it upwards, so that B grows. From the non-polar parent, A's cations are shifted against its anions towards +x, and B's towards −x, and at a 90° wall both towards +z as well. A row is a line of atoms along x.", "meanings": "The binding energy is how far the lowest of the wall's places lies below the defect deep in the domain that it prefers. It's about zero or negative for a defect that repels the wall. It's counted from the named site, and another may be far lower even in a domain. The highest climb is the largest rise from any place to a later one as the wall passes, where steps beyond those calculated are taken to have the clean barrier.", "clean_wall's_barrier_eV": {"r²SCAN+rVV10": 0.656, "r²SCAN": 0.688, "PBEsol": 0.65, "LDA": 0.69, "HSE06": 0.768}, "as_the_wall_passes": {"states": ["defect deep in A", "wall 8.2 Å below the pair's middle", "top of band 1", "wall 3.2 Å below the pair's middle", "top of band 2", "wall 1.9 Å above the pair's middle", "top of band 3", "wall 6.9 Å above the pair's middle", "defect deep in B"]}, "in_r²SCAN+rVV10": {"clean_wall_energy_mJ_per_m2": -23, "single_domain": {"lattice_Å": {"a": 5.271, "b": 5.06, "c": 5.083}, "change_of_polarisation_as_the_wall_passes_by_Berry_phases_µC_per_cm2": 132.8}, "deep_in_A": {"Y in place of Zr": {"distances_to_the_nearest_counter_ions_Å": [2.12, 2.14, 2.23, 2.23, 2.3, 2.34, 2.92, 3.49], "Bader_charge": 2.22}, "a vacancy of O": {"distances_of_the_nearest_counter_ions_from_the_empty_site_Å": [2.32, 2.33, 2.35, 3.26]}, "from_the_first_part_to_the_second_Å": [0.78, 1.95, -1.02], "furthest_move_of_a_host_atom": "Zr, by 0.28 Å"}, "deep_in_B": {"Y in place of Zr": {"distances_to_the_nearest_counter_ions_Å": [2.12, 2.14, 2.23, 2.23, 2.3, 2.34, 2.93, 3.49], "Bader_charge": 2.22}, "a vacancy of O": {"distances_of_the_nearest_counter_ions_from_the_empty_site_Å": [2.31, 2.33, 2.36, 3.25]}, "from_the_first_part_to_the_second_Å": [-0.78, 1.95, -1.02], "furthest_move_of_a_host_atom": "O, by 0.28 Å"}, "at_the_lowest_of_the_wall's_places": {"Y in place of Zr": {"distances_to_the_nearest_counter_ions_Å": [2.12, 2.14, 2.23, 2.26, 2.29, 2.32, 3.05, 3.44], "Bader_charge": 2.22}, "a vacancy of O": {"distances_of_the_nearest_counter_ions_from_the_empty_site_Å": [2.31, 2.32, 2.39, 3.33]}, "from_the_first_part_to_the_second_Å": [0.71, 1.96, -1.0], "furthest_move_of_a_host_atom": "Zr, by 0.28 Å"}}, "from_the_last_filled_level_to_the_first_empty_one_on_the_k-mesh_deep_in_A_deep_in_B_and_at_the_lowest_place_eV": {"about": "The charged sheet bends the bands across this cell, which can narrow these by 1 eV or more, and in a squat cell its images can widen them. So they're neither the crystal's gap nor a lone defect's level.", "r²SCAN+rVV10": [3.54, 3.54, 3.42], "HSE06": [4.62, 4.62, 4.51], "with_the_walls_and_no_defect": {"r²SCAN+rVV10": 4.53, "HSE06": 5.66}}, "structure_in_r²SCAN+rVV10": {"about": "The atoms within 3.9 Å of the first-named part of the defect at the lowest of the wall's places, in Å from it.", "atoms": ["Y 0.000 0.000 0.000", "O -1.249 -1.319 1.091", "O 0.791 -0.647 -1.882", "O 1.370 1.284 1.194", "O -1.812 0.780 -1.099", "O 1.346 -1.527 1.041", "O -1.246 1.411 1.363", "O -1.720 -1.889 -1.669", "O 3.202 0.737 -1.012", "Zr -2.499 -0.177 2.408", "O 0.763 -0.701 3.322", "Zr -2.496 2.442 -0.016", "Zr 0.092 -2.530 2.418", "Zr 2.592 -0.189 2.350", "O 0.693 -3.354 -1.020", "Zr 0.056 2.765 2.329", "Zr -2.322 -2.777 0.102", "Zr 0.085 -2.445 -2.765", "Zr -2.465 -0.181 -2.750", "Zr 2.760 2.495 0.102", "Zr 2.601 -0.153 -2.746", "Zr 2.586 -2.829 -0.016"]}, "notes_on_the_results": {"doubts": ["Deep in A the search also found a form that is 0.46 eV lower in r²SCAN+rVV10. It isn't counted, since an atom had hopped or too much of the host had moved, so the form that is counted is only metastable.", "Deep in B the search also found a form that is 0.46 eV lower in r²SCAN+rVV10. It isn't counted, since an atom had hopped or too much of the host had moved, so the form that is counted is only metastable."]}, "run_times": ["r²SCAN+rVV10 relaxation of the unit cell in our DFT code, with starts or steps proposed by the learned potential PET-MAD, and its Berry phases (12 atoms): 42 s on 8 vCPUs (AMD EPYC).", "r²SCAN+rVV10 relaxations and elastic bands of a clean wall in our DFT code, with starts or steps proposed by the learned potential PET-MAD and a rough term for long-range fields (84 atoms): 971 s on 16 vCPUs (AMD EPYC).", "r²SCAN+rVV10 single points in our DFT code, with a search for lower electronic states, 3 runs (84 to 168 atoms): 196 to 936 s each on 16 vCPUs (AMD EPYC).", "r²SCAN+rVV10 relaxations and elastic bands of the clean wall in the defect's cell, in our DFT code, with starts or steps proposed by the learned potential PET-MAD (168 atoms): 1,750 s on 16 vCPUs (AMD EPYC).", "r²SCAN+rVV10 relaxations of the defect with the wall at one place, in our DFT code, with starts or steps proposed by the learned potential PET-MAD, 6 runs (167 atoms): 166 to 418 s each on 16 vCPUs (AMD EPYC).", "r²SCAN+rVV10 relaxations in our DFT code, where the defect's forms at the wall's places differed, from each other's: 7 s on 16 vCPUs (AMD EPYC).", "a search by the learned potential PET-MAD for forms of the defect with one anion moved far, and r²SCAN+rVV10 relaxations in our DFT code of any low ones, 6 runs (167 atoms): 164 to 858 s each on 16 vCPUs (AMD EPYC, Intel Xeon).", "r²SCAN+rVV10 elastic bands of one step of the wall, in our DFT code, with starts or steps proposed by the learned potential PET-MAD, 3 runs (167 atoms): 726 to 2,250 s each on 16 vCPUs (AMD EPYC, AMD EPYC 9R45).", "r²SCAN relaxation of the unit cell in our DFT code, with starts or steps proposed by the learned potential PET-MAD, and its Berry phases (12 atoms): 49 s on 8 vCPUs (AMD EPYC).", "r²SCAN single points in our DFT code, with a search for lower electronic states, 2 runs (167 to 168 atoms): 416 to 976 s each on 16 vCPUs (AMD EPYC, Intel Xeon).", "PBEsol relaxation of the unit cell in our DFT code, with starts or steps proposed by the learned potential PET-MAD, and its Berry phases (12 atoms): 51 s on 8 vCPUs (AMD EPYC).", "PBEsol single points in our DFT code, with a search for lower electronic states, 2 runs (167 to 168 atoms): 216 to 218 s each on 16 vCPUs (AMD EPYC, Intel Xeon).", "LDA relaxation of the unit cell in our DFT code, with starts or steps proposed by the learned potential PET-MAD, and its Berry phases (12 atoms): 42 s on 8 vCPUs (AMD EPYC).", "LDA single points in our DFT code, with a search for lower electronic states, 2 runs (167 to 168 atoms): 222 to 318 s each on 16 vCPUs (AMD EPYC, Intel Xeon).", "HSE06 relaxation of the unit cell in our DFT code, with starts or steps proposed by the learned potential PET-MAD (12 atoms): 51 s on 8 vCPUs (AMD EPYC).", "HSE06 single points in our DFT code, with a search for lower electronic states, 2 runs (167 to 168 atoms): 2,705 to 4,412 s each on 16 vCPUs (AMD EPYC, AMD EPYC 9R45)."]}